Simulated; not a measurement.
{"formula": "Cu2OCl2", "space_group": "Fddd", "property": "band gap and magnetic moments under pressure", "method": {"name": "r²SCAN, from cells of slightly less and more volume with the shape and atoms relaxed, at 0 K", "program": "dft", "known_error": "In our tests of r²SCAN on nine mostly stiff crystals without moments, the gap's dE/d ln V was on average 1.0 eV from the measured one and its dE/dP 7 meV per GPa, though a soft crystal's error per GPa can be many times that, and those tests say nothing of a magnet's slopes."}, "notes": ["The remaining notes are on the crystal's structure and ground state.", "r²SCAN can choose the wrong magnetic order, or give one to a crystal that really has none."], "caution": "Some of these results are doubtful; see the notes after them.", "values": {"gap_slope_with_pressure_meV_per_GPa": 27.0, "gap_slope_with_log_volume_eV": -0.83, "least_direct_gap_slope_with_log_volume_eV": -1.01, "log_moment_slope_with_log_volume": 0.09, "hydrostatic_bulk_modulus_GPa": 30.6}, "structure": {"origin_choice": 2, "cell": {"a": 7.67, "b": 9.472, "c": 9.712}, "sites": [["Cu", "16c", 0, 0, 0], ["O", "8a", 0.125, 0.125, 0.125], ["Cl", "16g", 0.125, 0.125, 0.4223]], "relaxed_in": "r²SCAN", "starting_structure": "a measured one from the Crystallography Open Database"}, "ground_state": {"method": "r²SCAN", "program": "dft", "energy_above_hull_meV_per_atom": 5, "band_gap_eV": 1.08, "magnetic_order": "antiferromagnetic"}, "notes_on_the_results": {"notes": ["With 2% less and more volume (steps of 0.02 in ln V), and the shape and atoms relaxed, in the same magnetic order, the pressure changes by +0.63 and −0.59 GPa, which is a bulk modulus of 30.6 GPa. Each 1% of volume changes a by 1.36%, b by −0.70% and c by 0.34%.", "The r²SCAN gap changes by +16 meV when squeezed and by −17 meV when stretched, so dE/d ln V is −0.83 eV and dE/dP is 27.0 meV per GPa.", "The least direct gap changes by +20 meV when squeezed and by −20 meV when stretched, so its dE/d ln V is −1.01 eV and its dE/dP is 33.0 meV per GPa.", "The integral of the spin density's size, which is 0.34 μB per atom, changes by −0.21% when squeezed and by +0.14% when stretched, so d ln m/d ln V is 0.09.", "A slope of under 1 eV in the volume is within the method's error, so even its sign is unsure.", "The remaining notes are on the crystal's structure and ground state.", "Without a U, the gap in r²SCAN of a compound with moments on an open d shell can be several times too narrow."]}, "run_times": {"this_property": ["r²SCAN relaxation in a fixed cell, 8 runs (20 atoms, 108 k-points, spin-polarised): from 26 s (1 step) to 52 s (4 steps) on 16 vCPUs (AMD EPYC), summing to 4.8 min.", "r²SCAN single point with band energies, 3 runs (20 atoms, 108 k-points, bands at 39 k-points, spin-polarised): 31 to 42 s each on 16 vCPUs (AMD EPYC), summing to 1.9 min.", "Together these used 1.8 vCPU-hours."]}}